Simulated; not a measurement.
{"formula": "ZnS", "space_group": "P3m1", "property": "Seebeck coefficient against doping and temperature", "of": {"carriers": "electrons"}, "method": {"name": "Boltzmann equation at a constant relaxation time, on HSE06's bands with spin–orbit coupling, as our own script fitted them to its levels and r²SCAN's", "program": "The DFT code and BoltzTraP2 26.3.1", "known_error": "In our only tests with gaps over 1 eV in r²SCAN, on three oxides and TiCoSb, whose gaps reach 2.2 eV, it fell short of all 14 measured coefficients, typically by a third. Our checks add no k-points between the lines that a note describes, so a value can occasionally be off by several times what they show, above all where many bands cross near an edge, as in a supercell."}, "notes": ["Each mass is that of one parabolic band with as many electrons and the same conductivity or Seebeck coefficient.", "The values without an axis are for grains of all orientations side by side.", "While one sign of carrier conducts, the coefficient depends on how the relaxation time changes with energy, and not on its length. The second set of values has scattering in proportion to the density of states, which in doped crystals missed measurements by more, nearly always falling short, and sometimes had the wrong sign.", "The highest power factor is sought among the dopings of 10¹⁷ to 10²¹ per cm³ that give the coefficient the carriers' own sign, and leave the Fermi level within 0.5 eV of the gap.", "Doping only moves the Fermi level in the static crystal's bands, which is crude at 10²¹ per cm³. Phonon drag and polarons are left out, and whether the crystal can be so doped or so heated isn't calculated.", "The remaining notes are on the crystal's structure and ground state.", "The gap in r²SCAN is typically 20 to 30% too narrow, by our tests."], "structure": {"cell": {"a": 3.809, "c": 43.623}, "sites": [["Zn", "1a", 0, 0, 0], ["Zn", "1a", 0, 0, 0.143], ["Zn", "1a", 0, 0, 0.2861], ["Zn", "1a", 0, 0, 0.4291], ["Zn", "1a", 0, 0, 0.6431], ["Zn", "1a", 0, 0, 0.786], ["Zn", "1b", "1/3", "2/3", 0.0714], ["Zn", "1b", "1/3", "2/3", 0.2145], ["Zn", "1b", "1/3", "2/3", 0.3576], ["Zn", "1b", "1/3", "2/3", 0.5718], ["Zn", "1b", "1/3", "2/3", 0.8573], ["Zn", "1c", "2/3", "1/3", 0.5004], ["Zn", "1c", "2/3", "1/3", 0.7145], ["Zn", "1c", "2/3", "1/3", 0.9287], ["S", "1a", 0, 0, 0.0535], ["S", "1a", 0, 0, 0.1966], ["S", "1a", 0, 0, 0.3396], ["S", "1a", 0, 0, 0.4826], ["S", "1a", 0, 0, 0.6966], ["S", "1a", 0, 0, 0.8395], ["S", "1b", "1/3", "2/3", 0.125], ["S", "1b", "1/3", "2/3", 0.2681], ["S", "1b", "1/3", "2/3", 0.4112], ["S", "1b", "1/3", "2/3", 0.6253], ["S", "1b", "1/3", "2/3", 0.9108], ["S", "1c", "2/3", "1/3", 0.5539], ["S", "1c", "2/3", "1/3", 0.7681], ["S", "1c", "2/3", "1/3", 0.9822]], "relaxed_in": "r²SCAN", "starting_structure": "a calculated one from the Materials Project"}, "values": {"net_doping_per_cm3": [1e+18, 1e+19, 1e+20, 1e+21], "seebeck_coefficient_microvolt_per_K": {"300 K": [-284, -111, -27, null], "600 K": [-376, -190, -58, null], "900 K": [-432, -241, -87, null]}, "seebeck_coefficient_with_scattering_by_density_of_states_microvolt_per_K": {"300 K": [-242, -79, -13, null], "600 K": [-327, -144, -28, null], "900 K": [-378, -189, -46, null]}, "seebeck_coefficient_by_axis_microvolt_per_K": {"a": {"300 K": [-291, -117, -31, null], "600 K": [-379, -191, -60, null], "900 K": [-433, -241, -88, null]}, "c": {"300 K": [-267, -94, -18, null], "600 K": [-367, -189, null, null], "900 K": [-430, -242, null, null]}}, "conductivity_over_relaxation_time_1e18_per_ohm_m_s": {"300 K": [0.13, 1.2, 9.8, null], "600 K": [0.12, 1.1, 9.6, null], "900 K": [0.11, 1.1, 9.4, null]}, "conductivity_over_relaxation_time_by_axis_1e18_per_ohm_m_s": {"a": {"300 K": [0.13, 1.3, 11, null], "600 K": [0.13, 1.2, 11, null], "900 K": [0.12, 1.2, 10, null]}, "c": {"300 K": [0.12, 0.89, 8.0, null], "600 K": [0.093, 0.86, 7.7, null], "900 K": [0.086, 0.84, null, null]}}, "fermi_level_above_the_conduction_band_bottom_eV": {"300 K": [-0.02, 0.07, 0.35, null], "600 K": [-0.1, 0.04, 0.34, null], "900 K": [-0.2, 0.0, 0.32, null]}, "conductivity_mass_in_electron_masses": {"300 K": [0.22, 0.24, 0.29, null], "600 K": [0.24, 0.25, 0.29, null], "900 K": [0.26, 0.26, 0.3, null]}, "seebeck_mass_in_electron_masses": {"300 K": [0.19, 0.19, 0.2, null], "600 K": [0.2, 0.2, 0.21, null], "900 K": [0.21, 0.21, 0.22, null]}, "highest_power_factor_over_relaxation_time_1e10_W_per_m_K2_s": {"300 K": 1.5, "600 K": 4.5, "900 K": 8.0}, "doping_at_that_power_factor_per_cm3": {"300 K": 5e+18, "600 K": 3e+19, "900 K": 4e+19}, "seebeck_coefficient_at_that_power_factor_microvolt_per_K": {"300 K": -151, "600 K": -120, "900 K": -138}, "gap_of_these_bands_eV": 3.37}, "ground_state": {"method": "r²SCAN", "program": "dft", "energy_above_hull_meV_per_atom": 0, "magnetic_order": "none"}, "notes_on_the_results": {"notes": ["The bands are r²SCAN's, corrected by a fit to HSE06's own levels at 35 k-points. Near the edges the fit misses a point that is left out of it by about 2 meV, on average.", "The bands have a gap of 3.37 eV, against a gap of 2.71 eV in r²SCAN with spin–orbit coupling.", "The sums count the calculated bands' states within 1.2 eV of the band edges, with BoltzTraP2's limit on the Fermi function's argument (fd._FD_XMAX) set to 60. For the second set, our script finds the mean squared velocity at each energy in bins of 0.005 meV, on up to eight randomly shifted k-meshes.", "BoltzTraP2 interpolated the bands from 228 k-points that symmetry leaves distinct, and misses further points near the edges by about 2 meV. The crystal's lattice planes lie up to 43.6 Å apart, so each k-point near a band edge was put on a line of 16 across the zone, at right angles to those planes. As a check, the sums were repeated with lines of half as many, and with a Fourier series that is smoother from one line to the next, each time with other random shifts. That changes the given tables of Seebeck coefficients and conductivities by 4% or less, with a coefficient's size taken as at least 86 μV/K and at most 500. Any that it changes by over 5%, or doesn't give, is null, as is an axis's coefficient wherever its conductivity is. So is any mass or power factor that rests on one, or itself changes by over 10%, or whose best doping isn't settled.", "A Seebeck coefficient is also null where the Fermi level would lie over 0.5 eV beyond the gap, which wasn't calculated."]}, "run_times": {"this_property": ["r²SCAN+SOC single point with band energies, 5 runs (28 atoms, 36 k-points): from 20 s (bands at 5 k-points) to 45 s (bands at 31 k-points) on 16 vCPUs (AMD EPYC), summing to 2.5 min.", "Gaussian-process model of a hybrid's correction to the bands, 3 runs: 1 to 2 s each on 4 vCPUs (AMD EPYC), summing to 5 s.", "HSE06+SOC single point with band energies, 5 runs (28 atoms, 25 k-points, bands at 6 k-points, light settings): 9.1 to 39 min each on 16 vCPUs, summing to 2.2 h.", "r²SCAN+SOC single point with band energies, 4 runs (28 atoms, 36 k-points, bands at 47 k-points): 1.8 to 3.9 min each on 16 vCPUs (Intel Xeon), summing to 10 min.", "BoltzTraP2, band interpolation and Boltzmann transport, 3 runs (28 atoms, 80 bands): from 2.8 min (120 irreducible k-points) to 12 min (228 irreducible k-points) on 4 vCPUs (AMD EPYC), summing to 22 min.", "Together these used 40 vCPU-hours."]}}